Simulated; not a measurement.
{"formula": "CuPuCl4", "space_group": "C2/c", "property": "relaxed structure and formation energy", "method": {"name": "r²SCAN+rVV10", "program": "dft", "known_error": "On compounds of Pa to Cm in our tests, with or without rVV10, it missed over 50 measured formation enthalpies by 0.07 to 0.08 eV per atom and 147 volumes by 2.2% on average."}, "notes": ["A learned potential took the relaxation's first steps, and DFT finished it. No distortion of lower symmetry was looked for, except any that an order of spins or orbitals brings, so the crystal may be unstable against one.", "The values with spin–orbit coupling rest on a further run, with no atom moved and the spins started along c. All the others leave it out. With Pa to Cm we haven't tested the coupling's effect on the formation energy against measurement, and it can differ much between functionals and between programs.", "The hull is built from a list of measured and predicted phases of these elements, in the same method. Most of those were relaxed by a learned potential and then loosely by DFT, which in a few left the potential's cell as it was.", "In our tests the cohesive energies of 22 transition metals missed by 0.4 eV per atom on average, and a compound carries its elements' errors in proportion.", "In our tests the cohesive energies of Th to Cm missed by up to 1 eV per atom.", "The density takes Pu's mass number as 244.", "A label such as Cl1 counts that element's sites, in the structure's order.", "The formation energy is relative to fcc Cu, distorted δ-Pu (not its usual form, antiferromagnetic in r²SCAN+rVV10, unlike the real metal) and Cl₂ molecules.", "Our list of phases has no other structure of this formula, so none was compared.", "r²SCAN binds monovalent Cu in halides too weakly against divalent Cu and the metal, by 0.3 to 0.5 eV for each Cu atom in our tests against measurement. So it makes the real CuCl, CuBr and CuI unstable, and halides with less Cu too stable.", "A partly filled 5f shell has several states in r²SCAN, and a calculation can end in one that is up to 0.1 eV per atom above the lowest, with another gap and another ranking of the magnetic orders.", "The moments on plutonium are the spins alone, without the orbital moment, which opposes the spin and is usually as large or larger. The real moments on plutonium, and their order, may be quite different, or they may vanish. With five 5f electrons plutonium's real moment is about 1 μB at most, and with six it is zero, so a larger spin here doesn't mean a larger real moment.", "Plutonium has no stable isotope, so this crystal is radioactive.", "With spin–orbit coupling a gap in r²SCAN+rVV10 is usually too narrow, so it needn't be nearer the real one than the gap without.", "r²SCAN+rVV10 can choose the wrong magnetic order, or give one to a crystal that really has none."], "caution": "Some of these results are doubtful; see the notes after them.", "values": {"formation_energy_eV_per_atom": -1.77, "energy_above_hull_meV_per_atom": 117, "cohesive_energy_eV_per_atom": 3.95, "band_gap_eV": 0.93, "gap_is_direct": false, "least_direct_gap_eV": 0.96, "density_g_per_cm3": 4.61, "volume_Å3_per_atom": 26.96, "magnetic_order": "ferromagnetic", "kind_of_order_is_decided_in_this_method": false, "net_moment_μB_per_formula_unit": 5.0, "formation_energy_with_spin_orbit_eV_per_atom": -1.749, "band_gap_with_spin_orbit_eV": 0.75, "dimensions_of_bonding": 3, "is_polar": false, "nearest_neighbours_Å": {"Cu–Cl": 2.12, "Pu–Cl": 2.7}, "neighbours": {"Cu": "4 Cl (2 at 2.12 and 2 at 3.10 Å, the nearest two 175° apart) [CuCl₄, with angles of 89, 93, 135 and 175°]", "Pu": "6 Cl (2 at 2.70, 2 at 2.72 and 2 at 2.75 Å) [PuCl₆ octahedron, angles 87 to 93°]", "Cl1": "1 Cu at 2.12 Å and 1 Pu at 2.70 Å", "Cl2": "2 Pu at 2.72 and 2.75 Å (149° apart) and 1 Cu at 3.10 Å"}, "shortest_distances_of_other_pairs_Å": {"Cu–Pu": 3.56}, "lowest_mixture_of_other_formulas": [{"formula": "PuCl3", "space_group": "P6_3/m", "share_of_atoms": 0.667, "formation_energy_eV_per_atom": -2.514, "structure_is_from": "the Materials Project"}, {"formula": "Cu3Cl4", "space_group": "I-42m", "share_of_atoms": 0.292, "formation_energy_eV_per_atom": -0.725, "structure_is_from": "OQMD"}, {"formula": "Cu", "share_of_atoms": 0.042}], "energy_above_that_mixture_meV_per_atom": 117}, "structure": {"cell": {"a": 11.692, "b": 7.254, "c": 7.636, "beta": 87.63}, "sites": [["Cu", "4e", 0, 0.7375, 0.25], ["Pu", "4c", 0.25, 0.25, 0], ["Cl", "8f", 0.0186, 0.2488, 0.0247], ["Cl", "8f", 0.2428, 0.4256, 0.6853]], "relaxed_in": "r²SCAN+rVV10", "before_relaxation": {"source": "a calculated one from the Alexandria database", "space_group": "C2/c", "cell": {"a": 13.259, "b": 7.428, "c": 7.552, "beta": 90.57}, "sites": [["Cu", "4e", 0, 0.7487, 0.25], ["Pu", "4c", 0.25, 0.25, 0], ["Cl", "8f", 0.0448, 0.2481, 0.0196], ["Cl", "8f", 0.2481, 0.4362, 0.6886]]}}, "notes_on_the_results": {"notes": ["Through its 4 Cl, Cu shares edges with 2 Pu, and corners with 2 Pu. Through its 6 Cl, Pu shares edges with 2 Cu, and corners with 2 Cu and 4 Pu (Pu–Cl–Pu 149°).", "The magnetic order is undecided, since the lowest states are too close to rank with confidence.", "The gap depends on the order: in r²SCAN+rVV10 and on the same k-points, another state, with opposed spins and no net moment, has a gap that is 0.05 eV wider.", "The band gap is indirect, from the zone-boundary point k = (0.5, 0.5, 0.5) to a point near k = (0.92, 0, 0.44). Both edges of the gap belong to the majority spin. The least direct gap within one spin lies at a point near k = (0.75, 0, 0.44). r²SCAN puts the filled 5f levels of plutonium too high and the empty ones too low, so the real gap may be much wider than r²SCAN's, as it was by 1.5 to 2 eV in our tests of three dioxides. Here k is in the reciprocal axes of the conventional cell."]}, "run_times": {"relaxation_and_ground_state": ["The learned potential PET-OMat, first guess at the structure, which DFT may not use (12 atoms): 9 s on 4 vCPUs (Intel Xeon).", "r²SCAN+rVV10 single point (12 atoms, 3×3×3 k-mesh, spin-polarised): 2.5 min on 4 vCPUs (Intel Xeon).", "r²SCAN+rVV10 single point, 21 runs (spin-polarised): from 17 s (12 atoms, 60 k-points, light settings) to 7.7 min (48 atoms, 24 k-points, light settings) on 16 vCPUs, summing to 30 min.", "r²SCAN+rVV10 relaxation, 2 runs (12 atoms, spin-polarised): 38 s (60 k-points, 2 steps) and 7.1 min (50 k-points, 11 steps) on 16 vCPUs.", "r²SCAN+rVV10 single point with band energies, 4 runs (12 atoms, spin-polarised): from 28 s (48 k-points, bands at 20 k-points) to 2.2 min (128 k-points, bands at 114 k-points) on 16 vCPUs, summing to 5.1 min.", "r²SCAN+rVV10+SOC single point with band energies, 2 runs (12 atoms, 48 k-points): 1.9 min (bands at 20 k-points) and 16 min (with a search for the band edges over many further k-points) on 16 vCPUs.", "Together these used 17 vCPU-hours."]}}